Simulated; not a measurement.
{"formula": "NiPt6Cu5", "space_group": "P2/m", "property": "magnetocrystalline anisotropy and orbital moments", "method": {"name": "r²SCAN with spin–orbit coupling, in the projected form, by second variation, summed by tetrahedra", "program": "dft", "known_error": "On 20 ferromagnetic metals in our tests, given their measured structures and orders, it had the measured easy direction for 16 and the anisotropy constant within a factor of two for 10, but another order can reverse its sign. r²SCAN has no unique form for spins that can tilt. On 60 random magnets with small cells, in the DFT code but with smearing, older PAW data and coarser k-meshes, the spin–orbit part in its multicollinear form, which we trust less, differed from the projected form's by a median of 21%, and had the other sign for 6. In the projected form, second variation came within 10% of self-consistent runs for 56 of the 58 of those that had both."}, "notes": ["With so heavy an element, second variation can be a third off a self-consistent result.", "The anisotropy is for 0 K, and includes the dipolar energy. We haven't tested the orbital moments against measurements.", "An element's sites are numbered as they come in the structure.", "The remaining notes are on the crystal's structure and ground state.", "r²SCAN can give a metal moments that are too large, or that the real one lacks, and can choose the wrong order."], "values": {"anisotropy_constant_MJ_per_m3": 1.46, "anisotropy_energy_meV_per_magnetic_atom": 1.5, "easy_axis": "b", "hard_axis": "[−0.20 0 1]", "direction_is_clear_of_the_k_point_error": true, "spin_magnetisation_T": 0.14, "orbital_moments_μB": {"spins along b": {"Ni": -0.003, "Pt1": 0.051, "Pt2": 0.042, "Cu2": -0.003, "Cu3": -0.007}, "spins along [1 0 0.15]": {"Ni": 0.057, "Pt1": 0.03, "Pt2": 0.035, "Cu2": -0.001, "Cu3": -0.003}}}, "structure": {"cell": {"a": 4.491, "b": 5.5, "c": 6.544, "beta": 94.88}, "sites": [["Ni", "1a", 0, 0, 0], ["Pt", "2j", 0.5, 0.2489, 0], ["Pt", "4o", 0.16, 0.2494, 0.3301], ["Cu", "1b", 0, 0.5, 0], ["Cu", "2m", 0.3387, 0, 0.6637], ["Cu", "2n", 0.338, 0.5, 0.6643]], "relaxed_in": "r²SCAN", "starting_structure": "a calculated one from the Alexandria database"}, "ground_state": {"method": "r²SCAN", "program": "dft", "energy_above_hull_meV_per_atom": 26, "magnetic_order": "ferromagnetic"}, "notes_on_the_results": {"notes": ["Spin–orbit coupling is added to the collinear state by second variation. In r²SCAN the spin moments within atomic spheres are Ni 1.13, Pt1 0.14, Pt2 0.11, Cu1 0.05, Cu3 0.03 μB.", "The easiest direction is b. Spins along [1 0 0.15] cost 1.47 meV per magnetic atom more, and along [−0.20 0 1], the hardest, 2.73. The barrier between the first two is K = 1.46 MJ/m³, to within about 0.08 from the k-points and how they are summed.", "In meV per magnetic atom, the energy along [1 0 0.15] less that along b is made of +1.32 from spin–orbit coupling in second variation with smearing, +0.15 from removing the smearing and +0.00 from the dipolar fields between the atoms (without a sample's shape). Half the change in each element's spin–orbit energy is Ni −0.71, Pt +1.66, Cu −0.07. That splits what two elements cause together equally between them, and would add up to the first part if second order were exact. Here the shares add up to +0.88, which is far from it, so they are at best a rough guide to which element causes the anisotropy.", "Orbital moments are means over a site's atoms, projected on orthogonalised (Löwdin) atomic orbitals, in second variation, and positive where parallel to the atom's spin.", "The anisotropy field 2|K|/M would be 26.5 T and the hardness 9.78, but no field, magnetic hardness or energy product is given as a value where μ₀M is under 0.2 T.", "The dipolar part is summed over the spin density of the run without spin–orbit coupling. It leaves out each atom's field on itself, taking an atom to be all the points that lie nearest to it.", "In its projected form, r²SCAN sees the spin density only along the direction that is being tested, so a tilt of the spins away from that direction has no exchange field.", "The finest k-mesh has 8,505 points. The directions' energies are summed on it by tetrahedra, which have no smearing but converge more slowly with the k-mesh. The density, the spin and orbital moments and the elements' shares have a Gaussian smearing of 0.1 eV. The PAW data and the cutoff, of 627 eV, are the defaults of the DFT code."]}, "run_times": {"this_property": ["r²SCAN single point (12 atoms, 315 k-points, spin-polarised): 1.9 min on 8 vCPUs (Intel Xeon).", "NumPy and SciPy, dipolar sum over the spin density: 10 s on 8 vCPUs (Intel Xeon).", "r²SCAN single point with force-theorem magnetic anisotropy, continued from the converged state, 2 runs (12 atoms, 315 k-points, spin-polarised): 18 min (2,520-point k-mesh for the non-self-consistent bands) and 43 min (8,505-point k-mesh for the non-self-consistent bands) on 8 vCPUs (Intel Xeon).", "Together these used 8.4 vCPU-hours."]}}